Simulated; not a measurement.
{"material": "K on BeTe(110)", "family": "semiconductors under one contact", "design": {"semiconductor": "BeTe", "face": "(110)", "contact": "K"}, "name": "K on BeTe(110)", "semiconductor": "BeTe", "semiconductor_face": "(110)", "contact": "K", "contact_structure": "bcc", "contact_space_group": "Im-3m", "spin": "none, so any magnetic order is left out", "terminating_element": null, "segregated_element": null, "method": "Periodic cells of alternating semiconductor and contact, each with two interfaces and its own orientation of the contact, which takes the strain. The learned potential PET-MAD chose each cell's endings and arrangement. Our DFT code then relaxed all but the semiconductor's middle in r²SCAN (PAW, 480 eV). A barrier joins r²SCAN's Fermi level to the bulk's HSE06 band edges through the electrostatic potential in that middle, with spin–orbit coupling in the valence edge. It and the interface energy are means of the cell's two interfaces. The interface energy is against the bulk semiconductor and the strained contact, whose strain energy is the learned potential's, at the chemical potentials given, which are in the middle of any range that is left free, and against the pure element for any added atoms. That with no reservoir has each cell at the potentials that favour it least, of those that the two crystals allow. A relaxation has settled once its forces are under 0.12 eV/Å and the next step promises under 0.03 eV, or once they are under 0.35 eV/Å and two steps have gained under 0.03 eV.", "check_against_measurements": {"summary": "The calculated electron barriers were compared with 84 published values, for cleanly laid metals and a few silicides on 16 semiconductors, and their difference between two semiconductors under one contact was 0.42 eV off (root mean square), or 0.38 eV without two partly finished cases. Diamond, SiC, GaN and ZnO were then set aside, as their barriers had been 0.6 to 1.2 eV off in separate checks of changing the contact, and on the other eleven it was 0.30 eV off, against 0.58 eV for predicting none, with barriers that were 0.16 eV too low on average, and nearly 0.4 eV on ZnS, ZnTe and CdTe. The difference between two contacts on one III–V crystal was worse than predicting none, and so was that between two nitrides or other such compounds on Si or Ge. On Ge, counting a later comparison, six of the seven contacts that were calculated under 0.35 eV measure 0.49 to 0.60. The ordered alloys, InAs, GaSb, AlSb, AlP, BP, BAs, BeTe, CdSe, the polar faces of CdS, compound contacts on any of these but Si and Ge, hole barriers, interface energies and the effect of changing the face are unchecked.", "properties": {"electron barrier": {"bar": "missed, with an error in a change of 0.42 eV, against a bar of 0.40 and 1.50 for predicting no change, once two partly finished cases are counted", "least_change_taken_as_resolved": "0.45 eV"}}, "failed": {"a barrier's change between two contacts on one III–V crystal": "an error in a change of 0.22 eV, against a bar of 0.40 and 0.17 for predicting no change", "a barrier's change between two nitrides or other such compounds on Si or Ge": "an error in a change of 0.36 eV, against a bar of 0.40 and 0.26 for predicting no change"}}, "notes": ["every interface is clean and at 0 K; the search lets the outer 3 to 4 Å of each crystal mix, which for a reactive metal can take up most or all of the contact, as that may be only 11 Å thick", "the search is short and can miss the lowest arrangement, and the barriers have no image lowering or band bending", "the k-mesh is shifted to leave out the zone's centre, so states at a band's very edge aren't sampled; a negative barrier means that the Fermi level lies in the band, and its size is rough", "VASP supplied the band edges' small steps from the k-mesh to the true extrema, and the spin–orbit shift"], "caution": "Some of these results are doubtful; see the notes after them.", "electron_barrier_eV": 0.77, "hole_barrier_eV": 1.64, "hse06_band_gap_eV": 2.41, "interface_energy_J_per_m2": -1.78, "interface_energy_with_no_reservoir_J_per_m2": -1.42, "values_are": "means over the cells", "cells_without_a_result": 0, "barrier_standard_error_eV": 0.48, "barrier_standard_error_is": "from the difference between a cell's two interfaces", "chemical_potentials_against_the_elements_eV": {"Be": -0.47, "Te": -0.47, "K": 0.0}, "cells": [{"contact_face": "(110)", "contact_strains_percent": [6.0, 6.0], "area_angstrom2": 45.3, "formula": "Be23K12Te28", "electron_barrier_eV": 1.34, "hole_barrier_eV": 1.07, "interface_energy_J_per_m2": -1.95, "rough_electron_barriers_at_the_semiconductors_upper_and_lower_faces_from_the_field_in_its_middle_eV": [2.76, -0.08], "k_mesh": [6, 4, 1], "largest_force_eV_per_angstrom": 0.1, "relaxation_settled": true, "thickest_mixed_layer_angstrom": 4.7, "contact_atoms": 12, "contact_atoms_over_3.6_angstrom_from_the_semiconductors": 0, "structure_from_the_learned_potential": {"lattice_angstrom": [[0.0, 5.66, 0.0], [-8.005, 0.0, 0.0], [-4.309, -0.354, 42.224]], "species": ["Te", "Te", "K", "K", "K", "Te", "Te", "Be", "Be", "Be", "Be", "Te", "Te", "Te", "Te", "Be", "Be", "Te", "Te", "Be", "Be", "Te", "Te", "Be", "Be", "Te", "Te", "Be", "Be", "Te", "Te", "Be", "Be", "Te", "Te", "Be", "Be", "Te", "Te", "Be", "Be", "Te", "Te", "Be", "Be", "Be", "Te", "Be", "Te", "Be", "Te", "Te", "K", "K", "K", "Te", "Te", "K", "K", "K", "K", "K", "K"], "cartesian_positions_angstrom": [[0.066, 4.156, -15.498], [-3.878, 1.301, -13.991], [-7.292, 1.33, -13.778], [-2.027, 4.136, -12.751], [-5.456, 4.157, -12.224], [-1.982, 1.485, -10.169], [-6.027, 1.438, -10.134], [-3.977, 0.411, -9.455], [-0.03, 0.379, -9.416], [-1.991, 2.783, -8.008], [-6.005, 2.807, -7.991], [-3.993, 4.209, -8.045], [-0.002, 4.197, -8.006], [-6.004, 1.415, -6.004], [-2.001, 1.415, -6.004], [-4.002, 0.0, -6.004], [0.0, 0.0, -6.004], [-4.002, 4.245, -4.002], [0.0, 4.245, -4.002], [-2.001, 2.83, -4.002], [-6.004, 2.83, -4.002], [-2.001, 1.415, -2.001], [-6.004, 1.415, -2.001], [0.0, 0.0, -2.001], [-4.002, 0.0, -2.001], [0.0, 4.245, 0.0], [-4.002, 4.245, 0.0], [-6.004, 2.83, 0.0], [-2.001, 2.83, 0.0], [-6.004, 1.415, 2.001], [-2.001, 1.415, 2.001], [-4.002, 0.0, 2.001], [0.0, 0.0, 2.001], [-4.002, 4.245, 4.002], [0.0, 4.245, 4.002], [-2.001, 2.83, 4.002], [-6.004, 2.83, 4.002], [-2.001, 1.415, 6.004], [-6.004, 1.415, 6.004], [0.0, 0.0, 6.004], [-4.002, 0.0, 6.004], [-3.996, 4.252, 7.979], [-8.012, 4.272, 8.033], [-1.992, 2.855, 7.999], [-6.019, 2.829, 8.037], [-4.07, 5.692, 9.996], [-1.993, 1.481, 10.033], [-7.951, 5.676, 10.128], [-6.017, 1.445, 9.995], [-2.026, 3.483, 11.492], [-4.105, 4.362, 12.006], [-0.004, 4.371, 12.295], [-2.281, 0.916, 13.751], [-5.826, 1.682, 13.334], [-0.209, 3.73, 15.973], [-3.64, 3.417, 15.984], [0.407, 0.766, 18.118], [-3.074, 0.61, 17.696], [2.215, 3.563, 18.574], [-3.887, 3.81, 23.236], [-0.207, 0.877, 21.34], [-5.93, 0.972, 25.691], [-0.808, 3.779, 26.236]]}, "structure_relaxed_in_r2scan": {"lattice_angstrom": [[0.0, 5.66, 0.0], [-8.005, 0.0, 0.0], [-4.3, -0.354, 42.34]], "species": ["Te", "Te", "K", "K", "K", "Te", "Te", "Be", "Be", "Be", "Be", "Te", "Te", "Te", "Te", "Be", "Be", "Te", "Te", "Be", "Be", "Te", "Te", "Be", "Be", "Te", "Te", "Be", "Be", "Te", "Te", "Be", "Be", "Te", "Te", "Be", "Be", "Te", "Te", "Be", "Be", "Te", "Te", "Be", "Be", "Be", "Te", "Be", "Te", "Be", "Te", "Te", "K", "K", "K", "Te", "Te", "K", "K", "K", "K", "K", "K"], "cartesian_positions_angstrom": [[0.078, 4.152, -15.461], [-3.868, 1.302, -13.967], [-7.299, 1.327, -13.823], [-2.04, 4.14, -12.805], [-5.488, 4.168, -12.364], [-1.986, 1.484, -10.159], [-6.022, 1.452, -10.124], [-3.982, 0.401, -9.494], [-0.02, 0.356, -9.493], [-1.996, 2.775, -8.024], [-6.004, 2.797, -8.009], [-3.996, 4.22, -8.016], [-0.003, 4.209, -7.993], [-6.004, 1.415, -6.004], [-2.001, 1.415, -6.004], [-4.002, 0.0, -6.004], [0.0, 0.0, -6.004], [-4.002, 4.245, -4.002], [0.0, 4.245, -4.002], [-2.001, 2.83, -4.002], [-6.004, 2.83, -4.002], [-2.001, 1.415, -2.001], [-6.004, 1.415, -2.001], [0.0, 0.0, -2.001], [-4.002, 0.0, -2.001], [0.0, 4.245, 0.0], [-4.002, 4.245, 0.0], [-6.004, 2.83, 0.0], [-2.001, 2.83, 0.0], [-6.004, 1.415, 2.001], [-2.001, 1.415, 2.001], [-4.002, 0.0, 2.001], [0.0, 0.0, 2.001], [-4.002, 4.245, 4.002], [0.0, 4.245, 4.002], [-2.001, 2.83, 4.002], [-6.004, 2.83, 4.002], [-2.001, 1.415, 6.004], [-6.004, 1.415, 6.004], [0.0, 0.0, 6.004], [-4.002, 0.0, 6.004], [-3.999, 4.255, 7.977], [-8.007, 4.274, 8.028], [-1.993, 2.86, 7.996], [-6.016, 2.834, 8.037], [-4.054, 5.701, 9.988], [-1.988, 1.473, 10.015], [-7.954, 5.683, 10.108], [-6.006, 1.451, 9.994], [-2.018, 3.456, 11.463], [-4.111, 4.31, 11.965], [-0.02, 4.38, 12.263], [-2.3, 0.875, 13.788], [-5.848, 1.652, 13.391], [-0.201, 3.723, 15.988], [-3.662, 3.453, 15.916], [0.407, 0.793, 18.075], [-3.071, 0.651, 17.666], [2.225, 3.592, 18.586], [-3.915, 3.779, 23.315], [-0.179, 0.884, 21.336], [-5.954, 0.963, 25.688], [-0.824, 3.784, 26.195]]}}, {"contact_face": "(100)", "contact_strains_percent": [6.0, -0.1], "area_angstrom2": 90.6, "formula": "Be46K18Te54", "electron_barrier_eV": 0.5, "hole_barrier_eV": 1.91, "interface_energy_J_per_m2": -1.69, "rough_electron_barriers_at_the_semiconductors_upper_and_lower_faces_from_the_field_in_its_middle_eV": [0.29, 0.71], "k_mesh": [6, 2, 1], "largest_force_eV_per_angstrom": 0.116, "relaxation_settled": true, "thickest_mixed_layer_angstrom": 5.6, "contact_atoms": 18, "contact_atoms_over_3.6_angstrom_from_the_semiconductors": 2, "structure_from_the_learned_potential": {"lattice_angstrom": [[0.0, 5.66, 0.0], [-16.009, 0.0, 0.0], [4.581, 1.661, 37.065]], "species": ["K", "Te", "Te", "K", "K", "K", "Te", "Te", "K", "K", "Be", "Be", "Te", "Te", "Te", "Te", "Be", "Be", "Be", "Be", "Be", "Te", "Te", "Be", "Te", "Te", "Te", "Te", "Te", "Te", "Be", "Be", "Be", "Be", "Te", "Te", "Te", "Te", "Be", "Be", "Be", "Be", "Te", "Te", "Te", "Te", "Be", "Be", "Be", "Be", "Te", "Te", "Te", "Te", "Be", "Be", "Be", "Be", "Te", "Te", "Te", "Te", "Be", "Be", "Be", "Be", "Te", "Te", "Te", "Te", "Be", "Be", "Be", "Be", "Te", "Te", "Te", "Te", "Be", "Be", "Be", "Be", "Te", "Te", "Te", "Te", "Be", "Be", "Be", "Be", "Be", "Be", "Be", "Te", "Te", "Be", "Te", "Te", "Be", "Be", "K", "Te", "Te", "Te", "K", "K", "K", "K", "Te", "K", "Te", "Te", "K", "K", "K", "K", "K", "K"], "cartesian_positions_angstrom": [[-14.777, 2.826, -18.796], [-0.143, 2.342, -15.858], [-10.201, 1.584, -16.925], [-9.925, 1.709, -13.532], [-2.279, 1.922, -13.322], [-6.052, 1.997, -13.18], [-8.32, 4.62, -12.552], [-3.768, 4.757, -12.64], [-11.501, 4.114, -11.365], [-0.394, 4.197, -11.643], [-7.946, 5.559, -10.246], [-4.043, 5.609, -10.281], [-13.994, 1.473, -10.142], [-10.022, 1.426, -10.022], [-6.007, 1.368, -10.043], [-1.961, 1.478, -10.028], [-12.007, 0.521, -9.233], [0.006, 0.515, -9.276], [-5.998, 2.759, -8.067], [-9.904, 2.813, -7.995], [-2.1, 2.83, -7.989], [-7.986, 4.242, -8.098], [-4.014, 4.258, -8.116], [-14.013, 2.841, -7.972], [-12.002, 4.202, -7.95], [-0.004, 4.212, -7.981], [-14.008, 1.415, -6.004], [-10.006, 1.415, -6.004], [-6.004, 1.415, -6.004], [-2.001, 1.415, -6.004], [-12.007, 0.0, -6.004], [-8.005, 0.0, -6.004], [-4.002, 0.0, -6.004], [0.0, 0.0, -6.004], [-12.007, 4.245, -4.002], [-8.005, 4.245, -4.002], [-4.002, 4.245, -4.002], [0.0, 4.245, -4.002], [-10.006, 2.83, -4.002], [-6.004, 2.83, -4.002], [-2.001, 2.83, -4.002], [-14.008, 2.83, -4.002], [-10.006, 1.415, -2.001], [-6.004, 1.415, -2.001], [-2.001, 1.415, -2.001], [-14.008, 1.415, -2.001], [-8.005, 0.0, -2.001], [-4.002, 0.0, -2.001], [0.0, 0.0, -2.001], [-12.007, 0.0, -2.001], [-8.005, 4.245, 0.0], [-4.002, 4.245, 0.0], [0.0, 4.245, 0.0], [-12.007, 4.245, 0.0], [-6.004, 2.83, 0.0], [-2.001, 2.83, 0.0], [-14.008, 2.83, 0.0], [-10.006, 2.83, 0.0], [-6.004, 1.415, 2.001], [-2.001, 1.415, 2.001], [-14.008, 1.415, 2.001], [-10.006, 1.415, 2.001], [-4.002, 0.0, 2.001], [0.0, 0.0, 2.001], [-12.007, 0.0, 2.001], [-8.005, 0.0, 2.001], [-4.002, 4.245, 4.002], [0.0, 4.245, 4.002], [-12.007, 4.245, 4.002], [-8.005, 4.245, 4.002], [-2.001, 2.83, 4.002], [-14.008, 2.83, 4.002], [-10.006, 2.83, 4.002], [-6.004, 2.83, 4.002], [-2.001, 1.415, 6.004], [-14.008, 1.415, 6.004], [-10.006, 1.415, 6.004], [-6.004, 1.415, 6.004], [0.0, 0.0, 6.004], [-12.007, 0.0, 6.004], [-8.005, 0.0, 6.004], [-4.002, 0.0, 6.004], [-4.001, 4.152, 7.945], [0.003, 4.263, 8.064], [-12.011, 4.265, 8.04], [-8.008, 4.24, 8.02], [-14.014, 2.847, 7.976], [-10.009, 2.836, 7.974], [-1.943, 2.801, 8.015], [-6.06, 2.782, 8.023], [-4.008, 0.418, 9.274], [-12.008, 5.721, 10.019], [-0.072, 5.625, 10.117], [-14.054, 1.431, 10.036], [-9.975, 1.41, 9.999], [-7.955, 5.612, 10.047], [-2.046, 1.431, 10.086], [-5.973, 1.401, 10.093], [-14.072, 3.34, 11.441], [-9.923, 3.253, 11.472], [-4.274, 4.047, 11.547], [0.025, 4.367, 12.31], [-12.001, 4.288, 12.13], [-7.945, 4.308, 12.127], [-13.765, 1.2, 13.969], [-2.062, 1.521, 13.505], [-6.542, 1.524, 13.879], [-9.874, 4.574, 14.768], [-3.999, 4.474, 14.976], [-0.696, 4.283, 15.77], [-9.059, 1.663, 16.67], [-15.524, 1.382, 17.199], [-14.104, 4.127, 18.49], [-6.655, 4.439, 17.128], [-3.442, 1.804, 17.313], [-13.517, 1.129, 21.144], [-8.77, 1.713, 20.4], [-4.068, 0.435, 21.092]]}, "structure_relaxed_in_r2scan": {"lattice_angstrom": [[0.0, 5.66, 0.0], [-16.009, 0.0, 0.0], [4.554, 1.63, 37.116]], "species": ["K", "Te", "Te", "K", "K", "K", "Te", "Te", "K", "K", "Be", "Be", "Te", "Te", "Te", "Te", "Be", "Be", "Be", "Be", "Be", "Te", "Te", "Be", "Te", "Te", "Te", "Te", "Te", "Te", "Be", "Be", "Be", "Be", "Te", "Te", "Te", "Te", "Be", "Be", "Be", "Be", "Te", "Te", "Te", "Te", "Be", "Be", "Be", "Be", "Te", "Te", "Te", "Te", "Be", "Be", "Be", "Be", "Te", "Te", "Te", "Te", "Be", "Be", "Be", "Be", "Te", "Te", "Te", "Te", "Be", "Be", "Be", "Be", "Te", "Te", "Te", "Te", "Be", "Be", "Be", "Be", "Te", "Te", "Te", "Te", "Be", "Be", "Be", "Be", "Be", "Be", "Be", "Te", "Te", "Be", "Te", "Te", "Be", "Be", "K", "Te", "Te", "Te", "K", "K", "K", "K", "Te", "K", "Te", "Te", "K", "K", "K", "K", "K", "K"], "cartesian_positions_angstrom": [[-14.851, 2.886, -18.864], [-0.187, 2.331, -15.924], [-10.04, 1.574, -16.977], [-9.952, 1.704, -13.549], [-2.278, 1.924, -13.326], [-6.06, 1.967, -13.194], [-8.301, 4.622, -12.508], [-3.781, 4.756, -12.595], [-11.532, 4.107, -11.408], [-0.373, 4.211, -11.631], [-7.971, 5.584, -10.231], [-4.027, 5.639, -10.259], [-14.0, 1.446, -10.15], [-10.008, 1.442, -10.003], [-6.011, 1.379, -10.027], [-1.969, 1.487, -10.003], [-12.011, 0.539, -9.226], [0.019, 0.546, -9.238], [-6.001, 2.774, -8.064], [-9.921, 2.823, -8.0], [-2.084, 2.844, -7.991], [-7.985, 4.25, -8.075], [-4.02, 4.264, -8.095], [-14.022, 2.801, -8.006], [-12.013, 4.204, -7.945], [-0.002, 4.217, -7.96], [-14.008, 1.415, -6.004], [-10.006, 1.415, -6.004], [-6.004, 1.415, -6.004], [-2.001, 1.415, -6.004], [-12.007, 0.0, -6.004], [-8.005, 0.0, -6.004], [-4.002, 0.0, -6.004], [0.0, 0.0, -6.004], [-12.007, 4.245, -4.002], [-8.005, 4.245, -4.002], [-4.002, 4.245, -4.002], [0.0, 4.245, -4.002], [-10.006, 2.83, -4.002], [-6.004, 2.83, -4.002], [-2.001, 2.83, -4.002], [-14.008, 2.83, -4.002], [-10.006, 1.415, -2.001], [-6.004, 1.415, -2.001], [-2.001, 1.415, -2.001], [-14.008, 1.415, -2.001], [-8.005, 0.0, -2.001], [-4.002, 0.0, -2.001], [0.0, 0.0, -2.001], [-12.007, 0.0, -2.001], [-8.005, 4.245, 0.0], [-4.002, 4.245, 0.0], [0.0, 4.245, 0.0], [-12.007, 4.245, 0.0], [-6.004, 2.83, 0.0], [-2.001, 2.83, 0.0], [-14.008, 2.83, 0.0], [-10.006, 2.83, 0.0], [-6.004, 1.415, 2.001], [-2.001, 1.415, 2.001], [-14.008, 1.415, 2.001], [-10.006, 1.415, 2.001], [-4.002, 0.0, 2.001], [0.0, 0.0, 2.001], [-12.007, 0.0, 2.001], [-8.005, 0.0, 2.001], [-4.002, 4.245, 4.002], [0.0, 4.245, 4.002], [-12.007, 4.245, 4.002], [-8.005, 4.245, 4.002], [-2.001, 2.83, 4.002], [-14.008, 2.83, 4.002], [-10.006, 2.83, 4.002], [-6.004, 2.83, 4.002], [-2.001, 1.415, 6.004], [-14.008, 1.415, 6.004], [-10.006, 1.415, 6.004], [-6.004, 1.415, 6.004], [0.0, 0.0, 6.004], [-12.007, 0.0, 6.004], [-8.005, 0.0, 6.004], [-4.002, 0.0, 6.004], [-3.999, 4.164, 7.937], [0.003, 4.262, 8.045], [-12.012, 4.264, 8.031], [-8.011, 4.245, 8.008], [-14.015, 2.843, 7.998], [-10.008, 2.839, 7.986], [-1.954, 2.803, 8.02], [-6.047, 2.792, 8.022], [-4.002, 0.448, 9.252], [-12.005, 5.699, 10.034], [-0.062, 5.633, 10.113], [-14.047, 1.433, 10.024], [-9.977, 1.417, 9.988], [-7.965, 5.62, 10.043], [-2.045, 1.439, 10.063], [-5.983, 1.404, 10.057], [-14.068, 3.332, 11.47], [-9.923, 3.264, 11.475], [-4.286, 4.036, 11.576], [0.013, 4.398, 12.257], [-11.989, 4.278, 12.108], [-7.944, 4.333, 12.111], [-13.729, 1.152, 14.031], [-1.985, 1.5, 13.56], [-6.562, 1.529, 13.909], [-9.895, 4.567, 14.778], [-4.022, 4.483, 14.968], [-0.702, 4.259, 15.718], [-8.983, 1.678, 16.697], [-15.575, 1.378, 17.12], [-14.189, 4.119, 18.517], [-6.631, 4.474, 17.217], [-3.434, 1.817, 17.381], [-13.596, 1.095, 21.198], [-8.702, 1.779, 20.411], [-3.936, 0.404, 21.173]]}}, {"contact_face": "(100)", "contact_strains_percent": [6.0, -0.1], "area_angstrom2": 90.6, "formula": "Be50K18Te58", "electron_barrier_eV": 0.46, "hole_barrier_eV": 1.95, "interface_energy_J_per_m2": -1.7, "k_mesh": [4, 2, 1], "largest_force_eV_per_angstrom": 0.055, "relaxation_settled": true, "thickest_mixed_layer_angstrom": 5.7, "contact_atoms": 18, "contact_atoms_over_3.6_angstrom_from_the_semiconductors": 0, "structure_from_the_learned_potential": {"lattice_angstrom": [[-8.005, 0.0, 0.0], [-4.002, -11.32, 0.0], [0.73, 4.93, 37.902]], "species": ["Te", "Te", "K", "K", "K", "K", "K", "Te", "Te", "Te", "Be", "K", "Be", "Te", "Be", "Te", "Be", "Te", "Te", "Be", "Te", "Te", "Te", "Be", "Be", "Be", "Te", "Be", "Be", "Be", "Be", "Be", "Te", "Te", "Te", "Te", "Te", "Te", "Te", "Te", "Be", "Be", "Be", "Be", "Te", "Te", "Te", "Te", "Be", "Be", "Be", "Be", "Te", "Te", "Te", "Te", "Be", "Be", "Be", "Be", "Te", "Te", "Te", "Te", "Be", "Be", "Be", "Be", "Te", "Te", "Te", "Te", "Be", "Be", "Be", "Be", "Te", "Te", "Te", "Te", "Be", "Be", "Be", "Be", "Te", "Te", "Te", "Te", "Be", "Be", "Be", "Be", "Te", "Te", "Te", "Te", "Be", "Be", "Be", "Be", "Be", "Be", "Be", "Te", "Te", "Be", "Te", "Te", "K", "K", "Te", "Te", "Be", "K", "K", "Te", "K", "K", "Te", "K", "K", "K", "Te", "K", "K", "K"], "cartesian_positions_angstrom": [[-5.721, -1.25, -18.216], [-9.943, -7.118, -17.972], [-7.693, -4.069, -18.067], [-3.829, -1.342, -15.249], [-3.975, -6.666, -15.26], [-7.794, -7.042, -15.432], [-7.956, -1.503, -15.321], [-5.784, -9.649, -14.693], [-2.035, -4.069, -14.316], [-6.012, -4.152, -14.268], [-8.055, -4.889, -13.423], [-10.354, -10.104, -13.372], [-5.884, -8.611, -12.265], [-3.982, -7.06, -12.042], [-2.049, -2.779, -12.103], [-4.068, -1.378, -12.026], [-6.015, -2.872, -12.033], [-7.949, -7.024, -12.066], [-8.001, -1.428, -12.006], [-10.003, -7.977, -11.25], [-6.01, -9.899, -10.131], [-2.011, -4.241, -10.061], [-5.976, -4.269, -10.008], [-3.995, -5.684, -9.987], [-3.954, -0.045, -10.013], [-0.043, -0.039, -10.027], [-9.981, -9.941, -9.927], [-7.987, -5.617, -9.951], [-5.999, -8.511, -8.05], [-1.995, -2.838, -8.02], [-5.997, -2.828, -8.008], [-10.008, -8.467, -7.946], [-4.005, -7.085, -7.99], [-3.986, -1.419, -8.001], [-8.004, -1.409, -8.003], [-7.999, -7.08, -8.0], [-10.006, -9.905, -6.004], [-6.004, -9.905, -6.004], [-6.004, -4.245, -6.004], [-2.001, -4.245, -6.004], [-8.005, -5.66, -6.004], [-4.002, -5.66, -6.004], [-4.002, 0.0, -6.004], [-8.005, 0.0, -6.004], [-8.005, -7.075, -4.002], [-4.002, -7.075, -4.002], [-4.002, -1.415, -4.002], [-8.005, -1.415, -4.002], [-6.004, -2.83, -4.002], [-2.001, -2.83, -4.002], [-6.004, -8.49, -4.002], [-10.006, -8.49, -4.002], [-6.004, -4.245, -2.001], [-2.001, -4.245, -2.001], [-6.004, -9.905, -2.001], [-10.006, -9.905, -2.001], [-4.002, 0.0, -2.001], [-8.005, 0.0, -2.001], [-4.002, -5.66, -2.001], [-8.005, -5.66, -2.001], [-4.002, -1.415, 0.0], [-8.005, -1.415, 0.0], [-4.002, -7.075, 0.0], [-8.005, -7.075, 0.0], [-6.004, -8.49, 0.0], [-10.006, -8.49, 0.0], [-2.001, -2.83, 0.0], [-6.004, -2.83, 0.0], [-6.004, -9.905, 2.001], [-10.006, -9.905, 2.001], [-2.001, -4.245, 2.001], [-6.004, -4.245, 2.001], [-4.002, -5.66, 2.001], [-8.005, -5.66, 2.001], [0.0, 0.0, 2.001], [-4.002, 0.0, 2.001], [-4.002, -7.075, 4.002], [-8.005, -7.075, 4.002], [-8.005, -1.415, 4.002], [-4.002, -1.415, 4.002], [-2.001, -2.83, 4.002], [-6.004, -2.83, 4.002], [-10.006, -8.49, 4.002], [-6.004, -8.49, 4.002], [-2.001, -4.245, 6.004], [-6.004, -4.245, 6.004], [-10.006, -9.905, 6.004], [-6.004, -9.905, 6.004], [0.0, 0.0, 6.004], [-4.002, 0.0, 6.004], [-8.005, -5.66, 6.004], [-4.002, -5.66, 6.004], [-8.018, -7.136, 7.946], [-7.991, -1.438, 7.998], [-4.005, -7.086, 8.011], [-4.007, -1.38, 8.089], [-10.049, -8.501, 8.02], [-5.933, -2.842, 8.004], [-2.074, -2.861, 8.061], [-5.974, -8.529, 8.0], [-8.051, -5.166, 9.261], [-3.988, -10.817, 9.376], [-4.044, -5.772, 10.074], [-6.012, -4.216, 10.041], [-2.041, -4.268, 10.112], [-3.965, -0.135, 10.242], [-6.026, -9.934, 10.027], [-9.96, -9.842, 10.19], [-7.991, -1.877, 11.517], [-7.344, -7.1, 11.314], [-4.186, -7.076, 12.183], [-3.978, -1.112, 12.444], [-10.278, -8.359, 12.192], [-3.843, -4.178, 13.546], [-5.967, -9.852, 13.459], [-8.822, -8.081, 14.02], [-6.05, 0.312, 14.668], [-3.142, -7.317, 16.323], [-0.82, 0.981, 16.688], [-6.96, -7.444, 16.774], [-7.551, -2.28, 17.118], [-3.0, -1.704, 16.801], [-5.039, -4.454, 16.976], [-10.666, 0.978, 19.801], [-11.117, -4.913, 19.829], [-6.981, -4.875, 19.974]]}, "structure_relaxed_in_r2scan": {"lattice_angstrom": [[-8.005, 0.0, 0.0], [-4.002, -11.32, 0.0], [0.869, 4.891, 38.114]], "species": ["Te", "Te", "K", "K", "K", "K", "K", "Te", "Te", "Te", "Be", "K", "Be", "Te", "Be", "Te", "Be", "Te", "Te", "Be", "Te", "Te", "Te", "Be", "Be", "Be", "Te", "Be", "Be", "Be", "Be", "Be", "Te", "Te", "Te", "Te", "Te", "Te", "Te", "Te", "Be", "Be", "Be", "Be", "Te", "Te", "Te", "Te", "Be", "Be", "Be", "Be", "Te", "Te", "Te", "Te", "Be", "Be", "Be", "Be", "Te", "Te", "Te", "Te", "Be", "Be", "Be", "Be", "Te", "Te", "Te", "Te", "Be", "Be", "Be", "Be", "Te", "Te", "Te", "Te", "Be", "Be", "Be", "Be", "Te", "Te", "Te", "Te", "Be", "Be", "Be", "Be", "Te", "Te", "Te", "Te", "Be", "Be", "Be", "Be", "Be", "Be", "Be", "Te", "Te", "Be", "Te", "Te", "K", "K", "Te", "Te", "Be", "K", "K", "Te", "K", "K", "Te", "K", "K", "K", "Te", "K", "K", "K"], "cartesian_positions_angstrom": [[-5.811, -1.194, -18.229], [-9.922, -7.057, -18.039], [-7.704, -4.183, -18.559], [-3.85, -1.392, -15.313], [-3.979, -6.645, -15.353], [-7.758, -6.916, -15.538], [-7.982, -1.598, -15.415], [-5.85, -9.629, -14.583], [-2.033, -4.084, -14.195], [-5.979, -4.124, -14.154], [-8.026, -4.842, -13.343], [-10.366, -10.117, -13.467], [-5.881, -8.609, -12.266], [-3.981, -7.057, -12.033], [-2.045, -2.781, -12.073], [-4.058, -1.368, -12.009], [-6.005, -2.837, -12.003], [-7.938, -7.008, -12.044], [-8.003, -1.411, -11.991], [-9.988, -7.964, -11.268], [-6.005, -9.903, -10.108], [-2.01, -4.236, -10.034], [-5.983, -4.254, -9.992], [-3.998, -5.673, -9.995], [-3.955, -0.038, -10.013], [-0.035, -0.03, -10.023], [-9.978, -9.928, -9.936], [-7.988, -5.614, -9.946], [-5.997, -8.516, -8.052], [-1.996, -2.837, -8.016], [-5.995, -2.827, -8.006], [-10.008, -8.466, -7.952], [-4.008, -7.08, -7.992], [-3.99, -1.416, -7.992], [-8.002, -1.41, -7.998], [-7.994, -7.08, -7.995], [-10.006, -9.905, -6.004], [-6.004, -9.905, -6.004], [-6.004, -4.245, -6.004], [-2.001, -4.245, -6.004], [-8.005, -5.66, -6.004], [-4.002, -5.66, -6.004], [-4.002, 0.0, -6.004], [-8.005, 0.0, -6.004], [-8.005, -7.075, -4.002], [-4.002, -7.075, -4.002], [-4.002, -1.415, -4.002], [-8.005, -1.415, -4.002], [-6.004, -2.83, -4.002], [-2.001, -2.83, -4.002], [-6.004, -8.49, -4.002], [-10.006, -8.49, -4.002], [-6.004, -4.245, -2.001], [-2.001, -4.245, -2.001], [-6.004, -9.905, -2.001], [-10.006, -9.905, -2.001], [-4.002, 0.0, -2.001], [-8.005, 0.0, -2.001], [-4.002, -5.66, -2.001], [-8.005, -5.66, -2.001], [-4.002, -1.415, 0.0], [-8.005, -1.415, 0.0], [-4.002, -7.075, 0.0], [-8.005, -7.075, 0.0], [-6.004, -8.49, 0.0], [-10.006, -8.49, 0.0], [-2.001, -2.83, 0.0], [-6.004, -2.83, 0.0], [-6.004, -9.905, 2.001], [-10.006, -9.905, 2.001], [-2.001, -4.245, 2.001], [-6.004, -4.245, 2.001], [-4.002, -5.66, 2.001], [-8.005, -5.66, 2.001], [0.0, 0.0, 2.001], [-4.002, 0.0, 2.001], [-4.002, -7.075, 4.002], [-8.005, -7.075, 4.002], [-8.005, -1.415, 4.002], [-4.002, -1.415, 4.002], [-2.001, -2.83, 4.002], [-6.004, -2.83, 4.002], [-10.006, -8.49, 4.002], [-6.004, -8.49, 4.002], [-2.001, -4.245, 6.004], [-6.004, -4.245, 6.004], [-10.006, -9.905, 6.004], [-6.004, -9.905, 6.004], [0.0, 0.0, 6.004], [-4.002, 0.0, 6.004], [-8.005, -5.66, 6.004], [-4.002, -5.66, 6.004], [-8.01, -7.128, 7.936], [-7.991, -1.42, 8.007], [-4.018, -7.086, 7.993], [-4.013, -1.391, 8.053], [-10.047, -8.5, 8.028], [-5.958, -2.835, 8.012], [-2.055, -2.85, 8.054], [-5.975, -8.535, 8.003], [-8.04, -5.112, 9.189], [-3.985, -10.823, 9.432], [-4.061, -5.725, 10.011], [-6.021, -4.18, 10.036], [-2.046, -4.266, 10.058], [-3.947, -0.125, 10.217], [-6.038, -9.904, 10.021], [-9.938, -9.829, 10.162], [-8.198, -1.945, 11.725], [-7.356, -7.031, 11.37], [-4.159, -6.988, 12.089], [-3.892, -1.17, 12.355], [-10.313, -8.352, 12.184], [-3.828, -4.175, 13.778], [-5.971, -9.852, 13.518], [-8.916, -8.042, 14.032], [-5.96, 0.239, 14.709], [-2.982, -7.432, 16.724], [-0.823, 0.941, 16.702], [-6.941, -7.488, 16.776], [-7.46, -2.341, 17.054], [-3.098, -1.727, 17.167], [-4.962, -4.641, 17.084], [-10.698, 0.961, 19.696], [-11.068, -4.87, 19.972], [-6.912, -4.861, 19.97]]}}], "notes_on_the_results": {"notes": ["in cells 1, 2 and 3 the two interfaces together are rich in the semiconductor's anions, as the search could choose among a face's endings and add atoms; a real contact with fewer to draw on could have another barrier", "in cells 1 and 3 none of the contact's atoms is clear of the semiconductor's, so the Fermi level is the reacted layer's, which needn't be a metal", "at electron barriers under 0.03 eV the Fermi level is inside r²SCAN's own conduction band, whose electrons may hold the barrier up", "at hole barriers under 0.00 eV the Fermi level is inside r²SCAN's own valence band, whose holes may hold the barrier up", "in all of its cells the two crystals have mixed, so the interface isn't abrupt: the barrier there is that of the mixed layer found, and not of the contact's own crystal and face, and the interface energy includes the heat of that reaction, as far as this thin cell and short search let it go", "the search could add or remove atoms at the chemical potentials given, as if from a reservoir, and the interface energy includes what that gained; had the two crystals been their only source, with pure elements left over, the same cells would give −1.42 J/m², or less if those elements reacted in turn", "in cells 1, 2 and 3 the thin contact has sheared, changed its structure or lost its order, as most atoms in its middle have left its crystal's sites, and the interface energy includes what that gained"]}, "run_times": ["structure search with the learned potential PET-MAD, 3 runs (63 to 126 atoms): 301 to 488 s each on 16 vCPUs (AMD EPYC, Intel Xeon).", "r²SCAN relaxation in our DFT code, 3 runs (63 to 126 atoms): 61 to 198 s each on 16 vCPUs (AMD EPYC, Intel Xeon).", "r²SCAN single point in our DFT code (63 atoms): 1,144 s on 16 vCPUs (Intel Xeon).", "r²SCAN single point in our DFT code, 2 runs (118 to 126 atoms): 108 to 110 s each on 16 vCPUs (AMD EPYC, Intel Xeon)."]}